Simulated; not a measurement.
{"formula": "Sr2MnTiO6", "space_group": "P4/mmm", "property": "magnetic ordering temperature, exchange couplings and magnons", "method": {"name": "r²SCAN linear response, with a classical Monte Carlo", "program": "The DFT code and UppASD 6.0.2"}, "notes": ["The spins are turned slightly, with all the electrons free to relax, and the energy is mapped on E = −Σ J e·e over pairs of unit vectors, so a positive J favours parallel spins.", "The magnons are from linear spin-wave theory without anisotropy.", "The response leaves out the U with which the crystal was relaxed.", "The Curie–Weiss temperature is much rougher than an ordering temperature, and can have the wrong sign where couplings compete.", "A coupling's neighbours are the number of such pairs that an atom of its first site has, on average.", "With the same couplings, quantum spins S would have mean-field and Curie–Weiss temperatures (S + 1)/S times as large as these classical ones.", "The remaining notes are on the crystal's structure and ground state.", "In our tests on oxides, the gap in r²SCAN with a U missed measured ones by 0.5 eV on average, and was about as often too wide as too narrow.", "r²SCAN+U can choose the wrong magnetic order, or give one to a crystal that really has none."], "values": {"neel_temperature_K": 105, "mean_field_temperature_K": 190, "curie_weiss_temperature_K": -211, "model_keeps_the_order": true, "magnon_bandwidth_meV": 33, "fastest_magnon_speed_km_per_s": 17, "slowest_magnon_speed_km_per_s": 9.4, "mean_spins_with_what_they_induce_μB": {"Mn": 2.95}, "chief_couplings": [{"pair": "Mn–Mn", "distance_Å": 3.86, "neighbours": 2, "spins": "opposed", "J_meV": -19.1}, {"pair": "Mn–Mn", "distance_Å": 5.44, "neighbours": 4, "spins": "opposed", "J_meV": -3.2}, {"pair": "Mn–Mn", "distance_Å": 7.69, "neighbours": 4, "spins": "parallel", "J_meV": -0.31}]}, "structure": {"cell": {"a": 5.441, "c": 3.863}, "sites": [["Sr", "2e", 0, 0.5, 0.5], ["Mn", "1a", 0, 0, 0], ["Ti", "1c", 0.5, 0.5, 0], ["O", "1b", 0, 0, 0.5], ["O", "1d", 0.5, 0.5, 0.5], ["O", "4j", 0.2461, 0.2461, 0]], "relaxed_in": "r²SCAN+U (U = 1.7 eV on Mn and 1.4 eV on Ti)", "starting_structure": "a calculated one from the Materials Project"}, "ground_state": {"method": "r²SCAN+U", "program": "dft", "energy_above_hull_meV_per_atom": 10, "magnetic_order": "antiferromagnetic"}, "notes_on_the_results": {"notes": ["In this calculation it is an insulator.", "All of one atom's couplings add up to: Mn +49.1 meV. In such a sum each counts as positive where it favours this order. The model fades them out between 7 and 14 Å, and each sum is of the faded ones, though the chief couplings are given whole. In the model, parallel spins lie 52 meV per spin above this order, with the structure held.", "In the model this order is stable against every small turn, so no spiral, canting or other order lies lower.", "The response is on a k-mesh of 125 points, with a smearing of 0.05 eV.", "For Cr, Mn, Fe and Ni, r²SCAN's couplings are usually too strong (judging by Alaei et al., arXiv:2504.15764). Classical spins order too low, which partly hides that in the temperature.", "The remaining notes are on the crystal's structure and ground state.", "The crystal lies 10 meV per atom above another structure of this formula, one from the Materials Project in space group Fm-3m."]}, "run_times": {"this_property": ["r²SCAN single point (20 atoms, 4×4×4 k-mesh, spin-polarised, light settings): 18 s on 4 vCPUs (AMD EPYC).", "r²SCAN single point with exchange couplings (20 atoms, 5×5×5 k-mesh, spin-polarised): 2.8 min on 16 vCPUs (Intel Xeon).", "UppASD, classical Heisenberg Monte Carlo temperature scan with the model's ground state and spin waves (2 spins and 106 couplings per cell, supercells of some thousands of spins): 2.0 min on 2 vCPUs (AMD EPYC).", "Together these used 50 vCPU-minutes."]}}